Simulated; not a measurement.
{"formula": "In2O3", "space_group": "R-3", "property": "relaxed structure and formation energy", "method": {"name": "r²SCAN", "program": "dft", "known_error": "On oxides and halides in our tests, it missed measured formation enthalpies by 0.07 eV per atom and volumes by 1% on average. Its competing phases and elements may have used any of our builds. Put on one zero, their energies agreed within 0.13 meV per atom in nine of ten, but about one magnetic run in fifty ended in another state."}, "notes": ["A learned potential took the relaxation's first steps, and DFT finished it. No distortion of lower symmetry was looked for, except any that an order of spins or orbitals brings, so the crystal may be unstable against one.", "The hull is built from a list of measured and predicted phases of these elements, in the same method. Most of those were relaxed by a learned potential and then loosely by DFT, which in a few left the potential's cell as it was.", "A label such as In1 counts that element's sites, in the structure's order.", "The formation energy is relative to tetragonal In and O₂ molecules.", "The gap of an oxide of Zn, Cd, In or tetravalent Sn in r²SCAN is often half the real one."], "structure": {"cell": {"a": 5.551, "c": 15.132}, "sites": [["In", "3a", 0, 0, 0], ["In", "3b", 0, 0, 0.5], ["In", "6c", 0, 0, 0.202], ["O", "18f", 0.0182, 0.3077, 0.0935]], "relaxed_in": "r²SCAN", "before_relaxation": {"source": "a calculated one from the Alexandria database", "space_group": "R-3", "cell": {"a": 5.62, "c": 15.404}, "sites": [["In", "3a", 0, 0, 0], ["In", "3b", 0, 0, 0.5], ["In", "6c", 0, 0, 0.201], ["O", "18f", 0.0178, 0.3075, 0.0936]]}}, "values": {"formation_energy_eV_per_atom": -1.758, "energy_above_hull_meV_per_atom": 93, "cohesive_energy_eV_per_atom": 4.42, "band_gap_eV": 1.81, "gap_is_direct": false, "least_direct_gap_eV": 1.83, "density_g_per_cm3": 6.85, "volume_Å3_per_atom": 13.46, "magnetic_order": "none", "dimensions_of_bonding": 3, "is_polar": false, "nearest_neighbours_Å": {"In–O": 2.11}, "neighbours": {"In1": "6 O at 2.18 Å [InO₆ octahedron, angles 82 to 98°]", "In2": "6 O at 2.18 Å [InO₆ octahedron, angles 83 to 97°]", "In3": "6 O (3 at 2.11 and 3 at 2.33 Å)", "O": "4 In (1 at 2.11, 2 at 2.18 and 1 at 2.33 Å)"}, "shortest_distances_of_other_pairs_Å": {"In–In": 3.06}, "lowest_mixture_of_other_formulas": [{"formula": "InO2", "space_group": "Pnnm", "share_of_atoms": 0.6, "formation_energy_eV_per_atom": -1.188, "structure_is_from": "the Materials Project"}, {"formula": "InO", "space_group": "I4/mmm", "share_of_atoms": 0.4, "formation_energy_eV_per_atom": -1.547, "structure_is_from": "Alexandria"}], "energy_above_that_mixture_meV_per_atom": -426}, "measured": ["Measured on In2O3 (bixbyite, Ia-3): band gap 2.75 eV (indirect).", "Measured on In2O3 (cubic, Ia-3): band gap 2.8 eV.", "Measured on In2O3 (Ia-3): band gap 2.8 eV (indirect).", "Measured on In2O3 (Ia-3): band gap 2.7 eV.", "Measured on In2O3 (cubic bixbyite, Ia-3): band gap 2.9 eV.", "Measured on In2O3 (Ia-3): band gap 2.6 eV.", "Measured on In2O3 (Ia-3): cohesive energy 4.49 eV per atom.", "Measured on In2O3 (cubic, Ia-3): cohesive energy 2152 kJ/mol (atomization energy at 0 K).", "Measured on In2O3 (cubic, Ia-3): density 7.12 g/cm³.", "Measured on In2O3 (cubic, Ia-3): density 7.18 g/cm³ (298 K).", "Measured on In2O3 (phase not stated): density 7.179 g/cm³ (cubic).", "Measured on In2O3 (Ia-3): formation enthalpy -930.9 kJ/mol, or -1.93 eV/atom (298 K).", "Measured on In2O3 (Ia-3): formation enthalpy -925.8 kJ/mol, or -1.919 eV/atom (298 K, Kubaschewski thermochemical tables).", "Measured on In2O3 (R-3c): volume 12.61 Å³/atom (diffraction)."], "notes_on_the_results": {"notes": ["Through its 6 O, In1 shares faces with 2 In, and corners with 12 In (In–O–In 123 to 138°). Through its 6 O, In2 shares edges with 6 In, and corners with 6 In (In–O–In 138°). Through its 6 O, In3 shares a face with 1 In, edges with 6 In, and corners with 3 In (In–O–In 123°).", "The crystal lies 93 meV per atom above another structure of this formula, a measured one (COD 2310009) in space group Ia-3. That structure has a formation energy of −1.851 eV per atom and 13.1 Å³ per atom, and is listed with 40 atoms in its primitive cell. On its own mesh of k-points, that structure's gap is 1.7 eV in r²SCAN.", "No moments survive from a start with parallel spins.", "The band gap is indirect, from the zone-boundary point k = (0, 0.5, 1) to Γ. The least direct gap lies at Γ. Here k is in the reciprocal axes of the conventional cell."]}, "run_times": {"relaxation_and_ground_state": ["The learned potential PET-MAD, first guess at the structure, which DFT may not use (10 atoms): 14 s on 4 vCPUs (AMD EPYC).", "r²SCAN single point, 2 runs (10 atoms): 6 s (4×4×4 k-mesh, spin-polarised) and 10 s (7×7×7 k-mesh) on 4 vCPUs (AMD EPYC).", "r²SCAN relaxation (10 atoms, 4×4×4 k-mesh, 5 steps): 9 s on 4 vCPUs (AMD EPYC).", "r²SCAN single point with band energies, 2 runs (10 atoms, 4×4×4 k-mesh): 6 s (bands at 12 k-points) and 10 s (bands at 89 k-points) on 4 vCPUs (AMD EPYC).", "Together these used 3.7 vCPU-minutes."]}}